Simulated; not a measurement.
{"formula": "Ta2S8At", "space_group": "I422", "property": "relaxed structure and formation energy", "method": {"name": "r²SCAN+rVV10", "program": "dft", "known_error": "On compounds with a large volume per atom in our tests, it missed measured formation enthalpies by 0.06 eV per atom and volumes by 1.7% on average."}, "notes": ["A learned potential took the relaxation's first steps, and DFT finished it. No distortion of lower symmetry was looked for, except any that an order of spins or orbitals brings, so the crystal may be unstable against one.", "The values with spin–orbit coupling rest on a further run, with no atom moved. All the others leave it out.", "The hull is built from a list of measured and predicted phases of these elements, in the same method. Most of those were relaxed by a learned potential and then loosely by DFT, which in a few left the potential's cell as it was.", "A label such as Ta1 counts that element's sites, in the structure's order.", "Our list of phases has no other structure of this formula, so none was compared.", "Nearly all the compounds of At from which the hull is built are copies of like elements' compounds, so a missing competing phase is likelier than usual.", "Spin–orbit coupling, left out unless a result names it, is strong in At. In our r²SCAN tests it raised four astatides' formation energies by 0.2 eV per At atom, lowered KAtF₄'s by as much, and narrowed the astatides' gaps by up to 0.9 eV.", "Astatine has no stable isotope, so this crystal is radioactive."], "caution": "Some of these results are doubtful; see the notes after them.", "values": {"formation_energy_eV_per_atom": -0.662, "energy_above_hull_meV_per_atom": 39, "band_gap_eV": 0.0, "states_at_fermi_level_per_eV_per_atom": 0.12, "unenhanced_sommerfeld_coefficient_mJ_per_K2_per_mol_of_atoms": 0.28, "density_g_per_cm3": 5.25, "volume_Å3_per_atom": 23.82, "magnetic_order": "none", "formation_energy_with_spin_orbit_eV_per_atom": -0.656, "band_gap_with_spin_orbit_eV": 0.0, "states_at_fermi_level_with_spin_orbit_per_eV_per_atom": 0.25, "dimensions_of_bonding": 3, "is_polar": false, "nearest_neighbours_Å": {"S–S": 2.13, "Ta–S": 2.46, "S–At": 3.23}, "neighbours": {"Ta1": "8 S (4 at 2.49 and 4 at 2.54 Å) and 2 Ta at 3.09 Å", "Ta2": "8 S (4 at 2.46 and 4 at 2.56 Å) and 2 Ta at 3.09 Å", "S1": "1 S at 2.13 Å and 2 Ta at 2.46 and 2.54 Å", "S2": "1 S at 2.13 Å, 2 Ta at 2.49 and 2.56 Å and 1 At at 3.23 Å", "At": "4 S at 3.23 Å"}, "lowest_mixture_of_other_formulas": [{"formula": "TaS3", "space_group": "P2_1/m", "share_of_atoms": 0.727, "formation_energy_eV_per_atom": -0.964, "structure_is_from": "the Materials Project"}, {"formula": "S", "share_of_atoms": 0.182}, {"formula": "At", "share_of_atoms": 0.091}], "energy_above_that_mixture_meV_per_atom": 39}, "structure": {"cell": {"a": 9.211, "c": 12.352}, "sites": [["Ta", "4c", 0, 0.5, 0], ["Ta", "4d", 0, 0.5, 0.25], ["S", "16k", 0.0393, 0.2899, 0.3698], ["S", "16k", 0.1261, 0.3239, 0.8798], ["At", "4e", 0, 0, 0.1562]], "relaxed_in": "r²SCAN+rVV10", "before_relaxation": {"source": "a guess, made by putting other elements into another crystal's structure, with its cell estimated from like compounds, by learned potentials and a fit to DFT's volumes", "space_group": "I422", "cell": {"a": 9.34, "c": 12.471}, "sites": [["Ta", "4c", 0, 0.5, 0], ["Ta", "4d", 0, 0.5, 0.25], ["S", "16k", 0.0379, 0.2936, 0.3706], ["S", "16k", 0.1261, 0.3278, 0.8792], ["At", "4e", 0, 0, 0.1559]]}}, "notes_on_the_results": {"notes": ["The states at the Fermi level are averaged over about 0.1 eV. Its bands overlap so little that this average may be what gives it most of them, so they and the Sommerfeld coefficient are only rough.", "Through its 8 S, each Ta shares faces with 2 Ta, and corners with 4 At. Through its 4 S, At shares corners with 8 Ta.", "The formation energy is relative to bcc Ta, orthorhombic S₈ and solid At₂ (a calculated form, as the solid has never been made).", "The relaxed crystal is itself among the listed phases, one built by analogy with a form of Ta₂Se₈I.", "No lower state came from starting with parallel spins. The first, coarse run had moments, which died in the relaxation.", "It has no gap, as the valence and conduction bands overlap, by at least 0.04 eV.", "With spin–orbit coupling it has no gap, as the valence and conduction bands overlap by at least 0.02 eV. Without it there is none, as they overlap by at least 0.04 eV. The two overlaps come from different k-points, so a change in them needn't all be the coupling's.", "Its bands, in r²SCAN+rVV10, touch or overlap only slightly, and that functional can close a real gap."]}, "run_times": {"relaxation_and_ground_state": ["The learned potential PET-MAD, first guess at the structure, which DFT may not use (22 atoms): 13 s on 4 vCPUs (Intel Xeon).", "r²SCAN+rVV10 single point, 2 runs (22 atoms): 58 s (75 k-points, light settings) and 77 s (16 k-points, spin-polarised) on 4 vCPUs (Intel Xeon).", "r²SCAN+rVV10 single point, 3 runs (22 atoms): from 13 s (128 k-points) to 24 s (75 k-points, spin-polarised, light settings) on 16 vCPUs (AMD EPYC), summing to 50 s.", "r²SCAN+rVV10 relaxation, 3 runs (22 atoms): from 28 s (192 k-points, 2 steps) to 15 min (75 k-points, spin-polarised, 13 steps) on 16 vCPUs, summing to 19 min.", "r²SCAN+rVV10 single point with band energies, 4 runs (22 atoms, 5×5×5 k-mesh): from 47 s (bands at 20 k-points) to 1.9 min (bands at 151 k-points) on 16 vCPUs, summing to 4.7 min.", "r²SCAN+rVV10 single point with density of states (22 atoms, 75 k-points, 600-point k-mesh for the density of states): 37 s on 16 vCPUs (Intel Xeon).", "r²SCAN+rVV10+SOC single point with density of states (22 atoms, 75 k-points, 600-point k-mesh for the density of states): 7.5 min on 16 vCPUs (Intel Xeon).", "r²SCAN+rVV10+SOC single point with band energies (22 atoms, 75 k-points, bands at 10 k-points): 3.0 min on 16 vCPUs (Intel Xeon).", "Together these used 9.7 vCPU-hours."]}}